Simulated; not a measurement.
{"formula": "Sr2CoInO5", "space_group": "Cmc2_1", "property": "refractive index and optical absorption", "method": {"name": "r²SCAN+U by independent particles, moved to HSE06's gap, without excitons, local fields, phonons or spin–orbit coupling", "program": "dft", "known_error": "We have no test on magnets, and in our tests on 54 other crystals with direct gaps over 1.2 eV, it missed the refractive index measured below the gap by 3% on average."}, "notes": ["In a magnet one shift for all transitions is crude, and those within an ion's own shell, which colour many such crystals, are missing.", "Spin–orbit coupling, which is left out, may change the gap and this spectrum.", "The onsets share the error of HSE06's gap. In our tests on 44 magnetic insulators of 3d metals, HSE06 missed the measured gap, mostly an edge of absorption, by 0.7 eV on average, and was usually too wide.", "The remaining notes are on the crystal's structure and ground state.", "In our tests on oxides, the gap in r²SCAN with a U missed measured ones by 0.5 eV on average, and was about as often too wide as too narrow.", "r²SCAN+U can choose the wrong magnetic order, or give one to a crystal that really has none."], "caution": "Some of these results are doubtful; see the notes after them.", "structure": {"cell": {"a": 3.363, "b": 13.757, "c": 10.562}, "sites": [["Sr", "4a", 0, 0.1057, 0], ["Sr", "4a", 0, 0.1447, 0.3711], ["Co", "4a", 0, 0.4731, 0.2341], ["In", "4a", 0, 0.2089, 0.6618], ["O", "4a", 0, 0.0463, 0.6494], ["O", "4a", 0, 0.2841, 0.0259], ["O", "4a", 0, 0.3237, 0.2928], ["O", "4a", 0, 0.3672, 0.6822], ["O", "4a", 0, 0.492, 0.8958]], "relaxed_in": "r²SCAN+U (U = 2.3 eV on Co)", "starting_structure": "a calculated one from the Alexandria database"}, "values": {"refractive_index_at_long_wavelengths": 2.02, "electronic_permittivity": 4.07, "refractive_index_at_589_nm": 2.09, "refractive_index_at_589_nm_by_polarisation": {"along a": 2.09, "along b": 2.1, "along c": 2.09}, "birefringence_at_long_wavelengths": 0.008, "birefringence_at_589_nm": 0.016, "abbe_number": 17, "onset_of_direct_absorption_at_1_per_μm_eV": 3.37, "onset_above_band_gap_eV": 0.09, "onset_of_direct_absorption_at_10_per_μm_eV": 3.62, "direct_absorption_at_589_nm_per_μm": 0, "efficiency_of_an_ideal_solar_cell_0.5_μm_thick_by_direct_absorption_percent": 1.8}, "ground_state": {"method": "r²SCAN+U", "program": "dft", "energy_above_hull_meV_per_atom": 63, "magnetic_order": "antiferromagnetic"}, "notes_on_the_results": {"notes": ["Every transition is moved up by 1.18 eV, which makes the least direct gap 3.35 eV, as in HSE06. The band gap in HSE06 is 3.29 eV, and without phonons nothing is absorbed between the two.", "The transition across r²SCAN+U's least direct gap is weak: its Kane energy 2|p|²/m is 0.02 eV, as a mean over polarisations (0.01 along a, 0.04 along b and 0.01 along c). That is summed over the 2 transitions within about 0.03 eV of the lowest. The first transition at that point whose mean Kane energy is 1 eV or more lies 2.64 eV higher.", "The polarisations' onsets lie close together: their spread, from where one reaches 1 per μm to where all do, is 0.03 eV.", "Up to 10 eV, the mean ε₂, smoothed by 0.1 eV, has peaks of 2.8 at 3.9 eV, 2.7 at 5.3 eV, 2.8 at 6.5 eV and 2.6 at 7.6 eV.", "The order of its spins splits polarisations that the given structure makes alike, so the spread of the onsets is unsure, and the birefringence may owe something to that order."]}, "run_times": {"this_property": ["HSE06 single point with band energies (36 atoms, 12 k-points, bands at 6 k-points, spin-polarised): 1.7 min on 16 vCPUs (AMD EPYC).", "r²SCAN+U single point with independent-particle optics (36 atoms, 90 k-points, 326 bands, k·p interpolation between the k-points, spin-polarised): 4.7 min on 16 vCPUs (AMD EPYC).", "r²SCAN+U single point with independent-particle optics (36 atoms, 90 k-points, 1 k-point for the optics, 111 empty bands, spin-polarised): 2.6 min on 16 vCPUs (AMD EPYC).", "Together these used 2.4 vCPU-hours."]}}